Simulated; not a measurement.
{"material": "amorphous SiO₂/largely crystalline HfO₂ with an oxide layer of 50% La and 50% Th", "family": "dipole layers between amorphous silica and largely crystalline hafnia", "design": {"dopant": "Th", "codopant": "La", "share": 50}, "added_cations_1e14_per_cm2": {"La": 3.63, "Th": 3.63}, "method": "Learned potentials made this structure. NEP89 quenched the two films, and PET-MAD relaxed them, and then, with every mass set to 25 u, melted the middle of the stack at 5000 K, held it at 3200 K for 4.5 ps, cooled it to 1400 K in 9 ps and then to 100 K, and relaxed it. r²SCAN at 500 eV (PAW, Γ point, dipole correction) then relaxed it for up to 12 steps, towards 0.12 eV/Å. Atoms tagged 0 stayed where the potentials put them, and those tagged 2 moved as one body. The undoped stacks' and crystalline oxides' values were calculated beforehand in the DFT code, with the same PAW files. A threshold shift is the vacuum step of a blank, which is the same stack with a layer of HfO₂, less this stack's.", "check_against_measurements": "This method missed its check: for six elements, differences between mean shifts were 0.32 V off, where 0.25 was allowed and predicting no change gives 0.44. That supports a large change's direction, and not its size. The other quantities are unchecked. No measured shift was compared for Th.", "limits": "There is no silicon channel, gate metal or fixed charge, and the layer was put at the interface by hand. The potentials have no explicit long-range electrostatics. PET-MAD's energies favour large dipoles more than r²SCAN's do, so it probably exaggerates differences between layers. The slab's free faces can set its gap. The melt's height is fixed by an assumed volume for each oxide, which the added thickness mostly repeats.", "note": "This is one small glass. Its step scatters from glass to glass by 0.6 to 1.2 V, depending on the layer, so only the mean of many is a prediction. A state's shares are as the DFT code divides it among the atoms, and another division would give other shares.", "zero_of_the_shifts": "The blank only adds HfO₂ to HfO₂, which should shift nothing, yet its vacuum step lies 0.26 ± 0.05 V from that of the stack with no layer, for an unknown cause. So the zero of these shifts is unsure by about that much, and those from the blank were mostly more negative than the measured ones.", "threshold_shift_of_all_cells_V": {"mean": -0.472, "standard_error": 0.069, "cells": 128, "mean_from_the_stack_with_no_layer": -0.207}, "r2SCAN": {"vacuum_step_hafnia_less_silica_eV": -0.995, "slab_gap_eV": 4.089, "highest_filled_state_shares": {"O": 0.93, "Si": 0.0, "Hf": 0.05, "La": 0.01, "Th": 0.0}, "lowest_empty_state_shares": {"O": 0.39, "Si": 0.0, "Hf": 0.61, "La": 0.0, "Th": 0.0}, "threshold_shift_V": -0.53, "largest_force_left_eV_per_angstrom": 0.091, "dopants": {"La": {"effective_coordination_number": 6.67, "oxygen_bond_angstrom": 2.507, "share_of_its_oxygens_on_Si": 0.57, "share_of_its_oxygens_on_Hf": 0.52}, "Th": {"effective_coordination_number": 4.93, "oxygen_bond_angstrom": 2.295, "share_of_its_oxygens_on_Si": 0.39, "share_of_its_oxygens_on_Hf": 0.39}}, "Si_O_Si_bridges": 41, "oxygens_on_one_Si": 14, "O_O_bonds": 0}, "structure_from_the_learned_potentials": {"cell_angstrom": [10.5, 10.5, 30.0], "elements": "O Si Si O O O Si O O O O Si O Si Si O Si Si O O O Si Si O O O O O O O O O Si O O O Si Si O O O Si O O O O Si O Si O Si O O O O Si O O Si Si O O Si Si O O Si O Si O O O Hf O O Hf O O Hf O O O Hf Hf Hf O O Hf O O Hf O O Hf O O O Hf O O O O O O Hf Hf O O O O O O O O O O O Hf Hf O O O O O O Hf Hf O O Hf O O Hf Hf Hf O O O O Hf O Hf Hf Hf La O O O O O Th O O O Th Th O La Th O La La O O O O", "tags": "1101111001111010111110111011011110010100000000110000011001111100100100001221221122211221221112221111111221112112122212211121221222112222211112211111111111111111111111", "positions_angstrom": [[1.427, 2.464, 9.798], [1.636, 7.965, 9.533], [0.545, 3.571, 8.997], [9.168, 0.744, 13.182], [0.048, 4.624, 10.126], [8.172, 2.88, 12.082], [4.529, 2.254, 11.665], [4.433, 6.752, 5.41], [5.133, 9.379, 5.906], [8.659, 9.278, 10.692], [4.846, 5.487, 9.641], [10.02, 6.055, 10.682], [6.168, 9.757, 16.604], [8.955, 9.348, 7.047], [5.124, 9.889, 12.259], [5.259, 4.156, 5.466], [1.718, 3.262, 16.003], [6.654, 0.221, 17.797], [0.612, 3.553, 14.882], [4.922, 1.827, 10.159], [9.836, 6.047, 12.266], [8.358, 6.497, 8.301], [2.167, 9.53, 12.059], [7.145, 5.066, 12.998], [0.319, 2.667, 12.227], [4.256, 7.725, 7.848], [8.659, 6.399, 9.874], [0.36, 7.385, 10.291], [6.817, 6.023, 8.224], [1.464, 1.724, 16.512], [8.575, 7.076, 14.473], [6.381, 9.458, 13.13], [5.762, 0.523, 9.602], [9.848, 2.943, 8.023], [9.446, 10.3, 8.261], [3.033, 2.835, 11.833], [4.066, 5.213, 5.844], [1.618, 2.14, 11.387], [5.896, 3.523, 7.877], [5.955, 1.586, 5.951], [10.474, 4.151, 5.734], [6.244, 3.152, 6.331], [1.408, 8.662, 8.084], [2.59, 8.597, 5.843], [10.284, 9.016, 6.122], [8.441, 7.936, 7.621], [7.0, 3.983, 11.83], [9.649, 1.193, 10.55], [6.064, 0.06, 6.565], [7.864, 3.404, 6.144], [1.165, 8.214, 6.551], [2.559, 4.74, 5.397], [1.379, 4.453, 7.9], [7.336, 0.814, 9.635], [1.845, 0.61, 11.845], [1.242, 4.994, 6.348], [0.971, 6.608, 6.38], [2.542, 6.629, 9.446], [9.413, 1.828, 12.019], [8.784, 0.05, 9.755], [5.329, 9.837, 10.642], [6.973, 4.198, 10.229], [9.262, 3.897, 6.809], [3.867, 6.323, 8.637], [3.672, 9.278, 12.701], [5.434, 0.229, 8.065], [4.122, 8.143, 6.25], [2.287, 9.031, 10.527], [6.134, 4.733, 8.938], [9.126, 5.378, 7.45], [7.634, 10.082, 6.408], [3.843, 5.244, 7.444], [2.316, 0.088, 20.42], [5.571, 7.707, 22.786], [5.57, 10.43, 22.593], [0.51, 2.285, 18.69], [9.071, 7.707, 22.785], [7.323, 5.221, 24.548], [0.254, 8.997, 18.112], [7.276, 0.991, 21.061], [9.073, 10.43, 22.594], [0.32, 2.78, 24.598], [9.071, 3.928, 24.175], [8.934, 3.877, 20.78], [10.369, 5.317, 17.584], [3.82, 5.221, 24.548], [9.069, 2.456, 22.785], [5.614, 5.242, 20.186], [3.82, 8.029, 24.6], [7.32, 2.779, 24.603], [9.004, 0.305, 20.293], [0.439, 0.915, 20.884], [3.26, 3.569, 15.63], [9.072, 9.177, 24.176], [0.322, 8.029, 24.599], [0.322, 10.472, 24.55], [9.681, 3.307, 17.42], [2.1, 5.15, 20.452], [7.602, 1.35, 17.097], [1.836, 9.014, 19.26], [7.3, 6.668, 20.923], [5.278, 6.663, 18.778], [4.166, 9.212, 20.051], [0.32, 5.222, 24.548], [2.072, 3.927, 24.174], [9.106, 7.061, 20.191], [7.065, 3.934, 20.861], [8.465, 5.308, 16.498], [7.321, 10.47, 24.55], [3.964, 1.172, 20.993], [5.412, 0.972, 18.573], [9.073, 5.181, 22.59], [3.822, 4.149, 19.878], [2.072, 10.43, 22.593], [5.572, 5.181, 22.592], [5.572, 2.456, 22.787], [3.182, 7.895, 16.968], [5.572, 3.928, 24.175], [7.32, 6.592, 23.074], [1.801, 6.268, 18.818], [9.497, 7.36, 18.046], [0.295, 6.401, 21.028], [2.072, 2.456, 22.785], [6.204, 4.068, 18.404], [3.821, 2.78, 24.601], [3.821, 1.341, 23.076], [5.547, 0.069, 20.458], [7.322, 8.029, 24.602], [2.07, 5.181, 22.592], [2.071, 9.177, 24.176], [9.702, 8.947, 20.057], [3.724, 6.466, 20.902], [0.32, 6.591, 23.074], [5.572, 9.178, 24.176], [0.32, 1.341, 23.075], [2.071, 7.708, 22.783], [3.821, 10.471, 24.551], [1.558, 3.969, 17.526], [9.09, 2.242, 19.674], [3.524, 7.569, 18.922], [3.304, 6.181, 14.155], [7.32, 1.342, 23.076], [3.82, 6.592, 23.074], [7.56, 3.494, 17.002], [9.013, 8.72, 12.871], [0.485, 6.122, 15.845], [8.383, 9.681, 15.17], [9.087, 5.214, 19.29], [1.13, 8.844, 13.077], [0.687, 3.711, 20.16], [9.322, 4.904, 14.244], [7.318, 9.927, 19.068], [8.352, 2.866, 15.032], [5.868, 3.182, 15.855], [7.502, 7.68, 16.243], [2.05, 7.66, 15.159], [5.917, 6.413, 15.57], [4.158, 2.923, 17.945], [4.93, 4.832, 14.493], [10.084, 0.373, 18.271], [9.97, 1.016, 15.62], [6.811, 0.846, 14.679], [0.606, 9.218, 16.185], [4.928, 1.015, 12.663], [2.327, 1.45, 18.998], [5.48, 3.436, 12.251]]}, "structure_after_r2SCAN": {"cell_angstrom": [10.5, 10.5, 30.0], "elements": "O Si Si O O O Si O O O O Si O Si Si O Si Si O O O Si Si O O O O O O O O O Si O O O Si Si O O O Si O O O O Si O Si O Si O O O O Si O O Si Si O O Si Si O O Si O Si O O O Hf O O Hf O O Hf O O O Hf Hf Hf O O Hf O O Hf O O Hf O O O Hf O O O O O O Hf Hf O O O O O O O O O O O Hf Hf O O O O O O Hf Hf O O Hf O O Hf Hf Hf O O O O Hf O Hf Hf Hf La O O O O O Th O O O Th Th O La Th O La La O O O O", "tags": "1101111001111010111110111011011110010100000000110000011001111100100100001221221122211221221112221111111221112112122212211121221222112222211112211111111111111111111111", "positions_angstrom": [[1.504, 2.513, 9.762], [1.67, 7.975, 9.515], [0.545, 3.571, 8.997], [9.223, 0.857, 13.125], [0.052, 4.64, 10.114], [8.334, 3.006, 12.006], [4.624, 2.32, 11.652], [4.433, 6.752, 5.41], [5.133, 9.379, 5.906], [8.643, 9.34, 10.674], [4.849, 5.486, 9.643], [10.057, 6.1, 10.632], [6.306, 10.033, 16.462], [8.955, 9.348, 7.047], [5.21, 9.955, 12.272], [5.259, 4.156, 5.466], [1.954, 3.47, 15.816], [6.894, 0.465, 17.636], [0.85, 3.767, 14.702], [4.964, 1.875, 10.14], [9.976, 6.144, 12.216], [8.358, 6.497, 8.301], [2.285, 9.598, 11.975], [7.26, 5.202, 12.859], [0.454, 2.675, 12.189], [4.256, 7.725, 7.848], [8.664, 6.404, 9.872], [0.352, 7.439, 10.212], [6.817, 6.023, 8.224], [1.694, 1.947, 16.356], [8.638, 7.218, 14.38], [6.47, 9.56, 13.15], [5.799, 0.567, 9.589], [9.848, 2.943, 8.023], [9.446, 10.3, 8.261], [3.148, 2.957, 11.794], [4.066, 5.213, 5.844], [1.762, 2.213, 11.34], [5.896, 3.523, 7.877], [5.955, 1.586, 5.951], [10.474, 4.151, 5.734], [6.244, 3.152, 6.331], [1.408, 8.662, 8.084], [2.59, 8.597, 5.843], [10.284, 9.016, 6.122], [8.441, 7.936, 7.621], [7.124, 4.053, 11.767], [9.706, 1.238, 10.495], [6.064, 0.06, 6.565], [7.864, 3.404, 6.144], [1.165, 8.214, 6.551], [2.559, 4.74, 5.397], [1.379, 4.453, 7.9], [7.367, 0.892, 9.59], [2.064, 0.682, 11.73], [1.242, 4.994, 6.348], [0.971, 6.608, 6.38], [2.541, 6.618, 9.442], [9.523, 1.909, 11.952], [8.797, 0.101, 9.738], [5.402, 9.892, 10.653], [7.027, 4.191, 10.169], [9.262, 3.897, 6.809], [3.867, 6.323, 8.637], [3.756, 9.309, 12.682], [5.434, 0.229, 8.065], [4.122, 8.143, 6.25], [2.384, 9.031, 10.474], [6.134, 4.733, 8.938], [9.126, 5.378, 7.45], [7.634, 10.082, 6.408], [3.843, 5.244, 7.444], [2.634, 0.363, 20.213], [5.886, 8.001, 22.582], [5.884, 10.724, 22.389], [0.8, 2.541, 18.511], [9.385, 8.0, 22.581], [7.637, 5.514, 24.344], [0.536, 9.245, 17.938], [7.584, 1.272, 20.859], [9.388, 10.724, 22.389], [0.635, 3.074, 24.394], [9.385, 4.222, 23.97], [9.241, 4.135, 20.607], [10.649, 5.565, 17.432], [4.134, 5.515, 24.344], [9.383, 2.75, 22.581], [5.926, 5.524, 19.964], [4.134, 8.323, 24.396], [7.635, 3.073, 24.399], [9.304, 0.575, 20.092], [0.747, 1.199, 20.667], [3.497, 3.742, 15.437], [9.387, 9.471, 23.972], [0.636, 8.323, 24.395], [0.636, 10.765, 24.346], [9.96, 3.548, 17.243], [2.39, 5.456, 20.247], [7.888, 1.552, 16.939], [2.138, 9.295, 19.054], [7.596, 6.963, 20.73], [5.624, 6.994, 18.575], [4.465, 9.509, 19.837], [0.634, 5.515, 24.344], [2.386, 4.221, 23.97], [9.403, 7.334, 20.008], [7.379, 4.229, 20.692], [8.671, 5.52, 16.406], [7.635, 10.764, 24.346], [4.271, 1.455, 20.8], [5.706, 1.28, 18.415], [9.387, 5.474, 22.386], [4.119, 4.462, 19.687], [2.386, 10.723, 22.389], [5.886, 5.475, 22.388], [5.886, 2.75, 22.583], [3.483, 8.156, 16.785], [5.886, 4.221, 23.971], [7.635, 6.886, 22.87], [2.074, 6.54, 18.596], [9.766, 7.618, 17.882], [0.615, 6.704, 20.828], [2.386, 2.749, 22.581], [6.474, 4.342, 18.262], [4.135, 3.074, 24.396], [4.135, 1.634, 22.872], [5.848, 0.348, 20.278], [7.636, 8.322, 24.398], [2.384, 5.474, 22.387], [2.386, 9.47, 23.971], [9.994, 9.221, 19.874], [4.006, 6.781, 20.687], [0.634, 6.885, 22.869], [5.886, 9.471, 23.972], [0.634, 1.635, 22.871], [2.385, 8.001, 22.579], [4.135, 10.765, 24.347], [1.835, 4.214, 17.326], [9.379, 2.515, 19.48], [3.827, 7.864, 18.718], [3.498, 6.374, 14.013], [7.634, 1.635, 22.872], [4.135, 6.886, 22.87], [7.809, 3.7, 16.875], [9.119, 8.843, 12.85], [0.694, 6.365, 15.677], [8.579, 9.819, 15.156], [9.386, 5.482, 19.136], [1.2, 8.978, 12.976], [0.992, 4.003, 19.951], [9.501, 5.087, 14.186], [7.574, 10.147, 18.878], [8.551, 3.083, 14.902], [6.094, 3.372, 15.76], [7.636, 7.878, 16.197], [2.289, 7.887, 14.992], [6.079, 6.594, 15.481], [4.405, 3.186, 17.766], [5.145, 5.043, 14.348], [10.361, 0.621, 18.086], [10.182, 1.204, 15.524], [6.992, 1.043, 14.573], [0.901, 9.476, 16.025], [4.969, 1.075, 12.656], [2.635, 1.72, 18.801], [5.643, 3.444, 12.234]]}, "run_times": ["melt and quench of 2 cells with the learned potential PET-MAD, 64 runs (166 atoms): 2,621 to 6,286 s each on 4 vCPUs (AMD EPYC, Intel Xeon).", "r²SCAN relaxation, 128 runs (166 atoms): 142 to 2,035 s each on 16 vCPUs (AMD EPYC, Intel Xeon).", "HSE06 single point, 4 runs (166 atoms): 445 to 639 s each on 16 vCPUs (AMD EPYC)."]}